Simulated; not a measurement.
{"property": "capture of carriers at a defect's level", "host": "crystalline InGaZnO₄, with Ga and Zn ordered in rows", "formula": "InGaZnO4", "space_group": "P2/m", "defect": "a vacancy of Zn next to an interstitial H", "symbol": "v_Zn–H_i", "level": "(0/-1)", "series": ["Capture at the levels of v_Zn–H_i in crystalline InGaZnO₄, with Ga and Zn ordered in rows", "Capture at the (0/-1) level of v_Zn in crystalline InGaZnO₄, with Ga and Zn ordered in rows, alone and with a neighbouring defect", "Capture at the (0/-1) level of H_i in crystalline InGaZnO₄, with Ga and Zn ordered in rows, alone and with a neighbouring defect"], "method": "Every value is calculated by DFT, and not measured, in our plane-wave PAW DFT code. Each is under its method's name: the screened hybrid HSE06; DD-r²SCAN, which is r²SCAN with a share of 1/ε∞ = 0.247 of unscreened exact exchange; the middle-range hybrid HISS; or plain r²SCAN, whose gap is too narrow. The cell has 168 sites, on r²SCAN's lattice, with one mean-value k-point and smooth cutoffs centred on 510 eV (HSE06 and HISS) and 540 eV (DD-r²SCAN and r²SCAN). Each charge's start came from a search of many sites, shapes and spins in r²SCAN and HSE06, on an earlier build. HSE06 relaxed those starts. To find two states that a downhill path joins, one charge's structure is then given the other charge and relaxed. Each method relaxed both states at those spins, and followed each along the line through the minima, with closed shells kept unpolarised. Lower electronic states were searched for at both minima's structures, and not at the other points. The points take a looser SCF tolerance than the default, which moved a test's energy by under 0.2 meV. Where the carrier leaves its orbital on the defect, the difference of the two curves is extended as a straight line. Levels have Kumagai and Oba's correction (Phys. Rev. B 89, 195205), and count from that method's own band edges. The ions beyond the cell are added, as a second vibration that a point charge displaces, to the relaxation energies, Huang–Rhys factors, light, barriers and cross-sections. Cross-sections follow Alkauskas, Yan and Van de Walle (Phys. Rev. B 90, 075202), on each method's anharmonic curves. All take HSE06's electron–phonon coupling with the bands within 26 meV of the edge, uncorrected for the cell's charge, and a point charge's Sommerfeld factor at HSE06's harmonic mean mass. That analysis is by our own code. There is no spin–orbit coupling, dispersion term, vibrational entropy or narrowing of the gap by vibrations.", "lab_check": {"result": "This kind missed most of the marks that were set before it was compared with measurements. Only its levels passed. The figures are HSE06's, mostly for Si, Ge and GaN, and no gate oxide or silicon nitride was checked.", "levels": "Passed in HSE06 and DD-r²SCAN, and missed in the other two. 55 of 57 were found, and missed by 0.13 eV on average (10% of the gap), and by up to 0.67. DD-r²SCAN's missed by 0.13, HISS's by 0.18 and r²SCAN's by 0.28. Differences within a host missed by 0.14 eV, which is 90% of their mean size, though those over 0.2 eV had the right sign in 93% of pairs. The only three in oxides (Ga₂O₃ and ZnO) were all about 0.4 eV too shallow (34 to 71% of their depth). HSE06's gaps of GaN and AlN are 8% too narrow, and the other hybrids' 5 to 16% too wide. Oxides' gaps may be further off.", "relaxation_energies": "Missed. 20 were too large by 0.17 eV on average (53% of the measured mean), as an offset and not a factor, and the other hybrids' were larger still. In GaN about 0.07 eV of that comes from how the measured ones are defined. Changes within a host were good to 28%, and those over 0.1 eV had the right sign in 96% of pairs. Ten phonon energies were 37% too low, largely as they leave out the ions beyond the cell.", "light": "Missed. All 16 energies were too low, by 0.45 eV on average (17%; DD-r²SCAN's missed by 12% and HISS's by 11%) and by up to 1.3 in ZnO, though changes over 0.2 eV within a host all had the right sign. Ten widths in GaN were within 11% on average, but their order was unreliable.", "cross_sections": "Missed badly. 30 of 44 got a value. The 16 that release under three times their relaxation energy were off by a median factor of 10, and by up to 10⁵. The other 14 were off by a median factor of about 6,000, and by up to 10¹⁰ or more, nearly all too low, as were all 7 at attractive centres.", "barriers": "Missed. The cross-sections' own had a value for only 11, which missed by 0.02 eV on average, or as much as their size. Of the 16 classical barriers on the curves, 8 were under 0.1 eV, and the rest were 0.12 to 2.3 eV. So a high barrier or a small cross-section here doesn't show that the real capture is slow."}, "known_error": "A random sample, of 69 levels of 25 defects, was repeated in HSE06 in a cell about twice as large, at one k-point. In gaps over 2 eV the levels moved by 0.3% of the gap on average, the relaxation energies by 1.5% of their mean and the barriers by 5% of theirs. In narrower gaps those were 1.3%, 7% and 27%, the last mostly in a few cases. Cross-sections typically moved under twofold, but at worst by over 10⁵ (in Ge). By the later, fuller set of those repeats, about one in nine distances between the minima, and one in seven Huang–Rhys factors, moved by 10% or more. Searching 26 crossings in all coordinates changed their barriers by about 20% of their mean, and lowered 5 by over 0.1 eV. In a small cell, VASP's HSE06 repeated 172 sums of the two relaxation energies to 0.3% of their mean in the wider gaps, and to 0.5% in the narrower. In one more it ended in another electronic state, and was 55% higher. A barrier that rests on an extended curve is rough. Searching 61 defects again, with three times the random moves, found a lower state at 7 of their 183 stable charges (4%).", "definitions": "Q is the mass-weighted distance along the straight line from the higher charge's minimum (x = 0) to the lower's (x = 1). A charge's relaxation energy is its energy at the other's structure above its own minimum. Its phonon energy is from the cell's curvature along Q about that minimum, and its Huang–Rhys factor counts the phonons in its relaxation. A barrier on the curves is the least classical energy at which the two states meet, with the carrier at its band's edge. Tunnelling or a crossing off the line can make a real activation energy far lower, and a repulsive centre's field adds to it. Marcus's is (released − λ)²/4λ, for the mean relaxation energy λ, where the two are within twofold. A capture is inverted if it releases more than the final charge's relaxation energy. Light's energies are vertical ones, between the level and that band's edge. They're given where they lie in the gap and both charges keep the carrier on the defect, and don't show that it glows. A width is at half height, for a Gaussian. It takes one vibration along the line for all those in the cell, and so is narrower than they would give wherever soft and stiff ones both take part. A cross-section is for direct capture by many phonons alone, into one final structure, and is the coefficient over √(3kT/m), with the density-of-states mass. It leaves out capture through excited or hydrogen-like states, other vibrations, Auger capture and light, so a real one can be far larger. The carrier is taken to be in its band, though many oxides trap holes by themselves. A host's atom between the sites, with an empty site beside it, has sometimes just swung aside by about 1 Å, with its bonds whole. A small v is a vacancy.", "notes_with_values_in_HSE06_unless_they_name_another_method": ["Some of these results are doubtful; see the notes after them."], "band_gap_eV": {"HSE06": 3.02, "DD-r²SCAN": 4.08, "HISS": 4.04, "r²SCAN": 1.79}, "level_above_valence_band_eV": {"HSE06": 0.76, "DD-r²SCAN": 1.45, "HISS": 1.35, "r²SCAN": 0.15}, "distance_between_the_minima_u½Å": {"HSE06": 4.74, "DD-r²SCAN": 4.78, "HISS": 4.78, "r²SCAN": 0.95}, "longest_move_of_an_atom_Å": {"HSE06": 0.37, "DD-r²SCAN": 0.38, "HISS": 0.38, "r²SCAN": 0.07}, "part_of_each_relaxation_energy_from_ions_beyond_the_cell_eV": 0.26, "states": [{"charge": 0, "net_spin_μB": 1, "structure_in_HSE06": "One H lies between the sites, with 1 O at 0.97 Å. A 5-fold site of Zn is empty, 0.97 Å from the H.", "relaxation_is_a_rough_one_from_an_extended_curve_in": "HSE06, DD-r²SCAN and r²SCAN", "relaxation_energy_eV": {"HSE06": 1.28, "DD-r²SCAN": 1.36, "HISS": 1.44, "r²SCAN": 0.34}, "phonon_energy_meV": {"HSE06": 22, "DD-r²SCAN": 23, "HISS": 24, "r²SCAN": 26}, "Huang_Rhys_factor": {"HSE06": 50.0, "DD-r²SCAN": 51.0, "HISS": 53.0, "r²SCAN": 6.8}}, {"charge": -1, "net_spin_μB": 0, "structure_in_HSE06": "One H lies between the sites, with 1 O at 0.97 Å. A 5-fold site of Zn is empty, 0.93 Å from the H.", "relaxation_energy_eV": {"HSE06": 1.5, "DD-r²SCAN": 1.59, "HISS": 1.65, "r²SCAN": 0.39}, "phonon_energy_meV": {"HSE06": 31, "DD-r²SCAN": 32, "HISS": 32, "r²SCAN": 34}, "Huang_Rhys_factor": {"HSE06": 44.0, "DD-r²SCAN": 46.0, "HISS": 47.0, "r²SCAN": 7.4}}], "electron_capture": {"reaction": "v_Zn–H_i(0) + e⁻ → v_Zn–H_i(-1)", "centre": "neutral", "energy_released_eV": {"HSE06": 2.26, "DD-r²SCAN": 2.63, "HISS": 2.7, "r²SCAN": 1.64}, "Marcus's_barrier_eV": {"HSE06": 0.14, "DD-r²SCAN": 0.23, "HISS": 0.22, "r²SCAN": 1.13}, "emitted_light_eV": {"HSE06": 0.76, "DD-r²SCAN": 1.04, "HISS": 1.05, "r²SCAN": 1.26}, "its_width_at_0_K_eV": {"HSE06": 0.45, "DD-r²SCAN": 0.46, "HISS": 0.47, "r²SCAN": 0.36}, "direct_multiphonon_cross_section_at_300_K_cm²": {"HSE06": 5.3e-18, "DD-r²SCAN": 2.2e-19, "HISS": 2.6e-19}, "its_range_among_the_hybrids_in_decades": 1.4, "in_HSE06": {"coupling_eV_per_u½Å": 0.019, "coupling_taken_at": "v_Zn–H_i(0)", "Sommerfeld_factor_at_300_K": 1.0, "coefficient_at_300_K_cm³_per_s": 1.2e-10, "cross_section_cm²": {"150 K": 1.4e-18, "450 K": 1.3e-17}, "its_activation_energy_near_300_K_eV": 0.06}}, "hole_capture": {"reaction": "v_Zn–H_i(-1) + h⁺ → v_Zn–H_i(0)", "centre": "attractive", "energy_released_eV": {"HSE06": 0.76, "DD-r²SCAN": 1.45, "HISS": 1.35, "r²SCAN": 0.15}, "barrier_rests_on_an_extended_curve_in": "HSE06, DD-r²SCAN and r²SCAN", "barrier_on_the_curves_eV": {"HSE06": 0.07, "DD-r²SCAN": 0.0, "HISS": 0.0, "r²SCAN": 0.03}, "Marcus's_barrier_eV": {"HSE06": 0.07, "DD-r²SCAN": 0.0, "HISS": 0.01, "r²SCAN": 0.03}, "absorbed_light_that_frees_the_carrier_eV": {"HSE06": 2.26, "DD-r²SCAN": 3.04, "HISS": 2.99, "r²SCAN": 0.53}, "doubts_on_the_cross_section": "An attractive centre often captures much faster through its hydrogen-like states. A value over 2.1e-14 cm² passes what s-wave scattering allows at 300 K, so it only shows that the capture is very fast.", "direct_multiphonon_cross_section_at_300_K_cm²": {"HSE06": 9.5e-15, "DD-r²SCAN": 1.4e-13, "HISS": 1.5e-13}, "its_range_among_the_hybrids_in_decades": 1.2, "in_HSE06": {"coupling_eV_per_u½Å": 0.0097, "coupling_taken_at": "v_Zn–H_i(0)", "Sommerfeld_factor_at_300_K": 18.0, "coefficient_at_300_K_cm³_per_s": 7.7e-08, "cross_section_cm²": {"150 K": 6.1e-15, "450 K": 1.1e-14}, "its_activation_energy_near_300_K_eV": 0.01}}, "agreement_between_methods": {"the_level_lies": {"in the gap's lower half": "HSE06, DD-r²SCAN, HISS and r²SCAN"}, "the_lower_barrier_on_the_curves_is": {"the hole's": "HSE06, DD-r²SCAN, HISS and r²SCAN"}, "the_electron's_capture_is": {"inverted": "HSE06, DD-r²SCAN, HISS and r²SCAN"}, "the_hole's_capture_is": {"not inverted": "HSE06, HISS and r²SCAN", "inverted": "DD-r²SCAN"}, "range_of_λ_among_the_hybrids_as_percent_of_its_mean": 11}, "atoms_in_HSE06": {"orbital_that_takes_the_carrier": "By Löwdin's projections at x = 0.5 and one k-point, which can make like atoms differ, it has 69% on O2 (mostly p) and 8% on O6 (mostly p), and 4% on the half of the atoms that is furthest from the defect.", "bonds_and_near_distances_that_change_most_Å_from_0_to_-1": ["Ga1–O2 2.694 → 1.996", "O1–O2 2.835 → 3.088", "O9–Ga1 1.849 → 2.034", "O5–O2 2.977 → 2.860", "O1–O5 4.354 → 4.439", "Zn2–O6 2.034 → 1.955", "Zn1–O2 2.002 → 1.928", "In3–O10 2.194 → 2.266", "O11–Zn3 2.343 → 2.414"], "shortest_distances_between_a_vacancy's_neighbours_Å": ["O–O 2.81 → 2.86 (2.72 in the perfect crystal)", "O–O 2.98 → 2.86 (2.72 in the perfect crystal)", "O–O 2.83 → 3.09 (3.07 in the perfect crystal)", "O–O 2.98 → 2.98 (2.97 in the perfect crystal)", "O–O 3.05 → 3.12 (2.92 in the perfect crystal)", "O–O 3.09 → 3.09 (3.07 in the perfect crystal)"], "columns": "atom | place at x = 0, in Å from the defect's middle | move to x = 1, in Å | moments at x = 0 and 1, in μB | Bader charges likewise", "nearest_atoms": ["H1 | -0.05 -0.01 -0.48 | 0.05 -0.03 0.04 | 0.00 0.00 | 0.65 0.65", "O1 | 0.00 -0.01 -1.45 | 0.02 -0.01 0.04 | 0.01 0.00 | -1.30 -1.31", "O2 | 1.80 -0.90 0.55 | 0.02 -0.04 0.37 | 0.82 0.00 | -0.78 -1.33", "O3 | 0.13 1.99 0.91 | -0.01 0.01 0.01 | 0.00 0.00 | -1.32 -1.33", "O4 | -1.72 -1.02 0.76 | -0.01 0.00 0.01 | 0.00 0.00 | -1.33 -1.33", "O5 | 0.20 0.01 2.90 | -0.06 0.05 0.12 | 0.02 0.00 | -1.31 -1.33", "In1 | -1.66 -0.98 -2.52 | 0.01 0.00 0.02 | 0.00 0.00 | 1.99 1.99", "In2 | 0.05 1.95 -2.50 | 0.01 -0.01 0.03 | 0.00 0.00 | 1.99 1.98", "Zn1 | 1.68 -2.90 0.49 | 0.01 0.08 0.01 | 0.01 0.00 | 1.37 1.35", "Ga1 | 1.73 -0.93 3.24 | 0.01 0.02 -0.33 | 0.01 0.00 | 1.96 2.00", "O6 | 3.26 -0.05 2.64 | 0.11 0.08 0.11 | 0.03 0.00 | -1.32 -1.34", "O7 | 1.78 -2.74 2.76 | 0.00 -0.09 0.09 | 0.01 0.00 | -1.33 -1.34", "Zn2 | 3.40 1.92 3.12 | 0.01 0.02 0.01 | 0.00 0.00 | 1.35 1.35", "O8 | -1.55 -0.92 5.03 | -0.04 -0.02 -0.01 | 0.00 0.00 | -1.30 -1.30", "O9 | 1.77 -0.95 5.09 | 0.01 -0.01 -0.14 | 0.00 0.00 | -1.34 -1.32", "In3 | 0.06 0.04 6.08 | 0.03 -0.01 -0.16 | 0.00 0.00 | 1.98 1.97", "O10 | -1.58 0.97 7.20 | 0.03 -0.01 -0.03 | 0.00 0.00 | -1.33 -1.34", "O11 | 1.83 1.03 11.44 | -0.01 0.00 0.01 | 0.00 0.00 | -1.34 -1.34", "Zn3 | 1.74 0.99 9.09 | 0.00 -0.01 -0.06 | 0.00 0.00 | 1.35 1.35"]}, "curves_in_HSE06": {"columns": "x | Q in u½Å | the cell's energy in eV above its own minimum, of v_Zn–H_i(0) | of v_Zn–H_i(-1). Brackets mark a point that the curve leaves out, as one charge's electrons are changing their state there or before it, and a dash one that wasn't obtained.", "points": ["-1.25 | -5.90 | 2.618 | 5.611", "-0.94 | -4.46 | 1.418 | 4.113", "-0.64 | -3.03 | 0.620 | 2.945", "-0.35 | -1.64 | 0.171 | 2.053", "0.00 | 0.00 | 0.000 | 1.240", "0.25 | 1.18 | 0.076 | 0.777", "0.50 | 2.37 | 0.274 | 0.400", "0.75 | 3.55 | (0.509) | 0.121", "1.00 | 4.74 | (0.537) | 0.000", "1.28 | 6.08 | (0.814) | 0.270", "1.41 | 6.66 | (1.185) | 0.643", "1.56 | 7.37 | (2.007) | 1.469", "1.68 | 7.98 | (3.217) | 2.685"]}, "host_crystal": {"primitive_cell_Å": ["6.6346 0.0248 0.0275", "-1.6479 2.8543 0.0000", "1.6985 0.9806 8.6074"], "supercell_matrix": [[-2, -3, 1], [0, 3, -1], [-1, -3, -1]], "nearest_image_Å": 13.2, "means_over_directions_in_r²SCAN": {"optical_permittivity": 4.05, "static_permittivity": 11.9, "mean_longitudinal_optical_phonon_meV": 70}, "masses_of_one_band_and_valley_in_HSE06": {"electron": {"density_of_states": 0.25, "harmonic_mean": 0.25}, "hole": {"density_of_states": 2.1, "harmonic_mean": 1.7}}}, "notes_on_the_results": {"notes_with_values_in_HSE06_unless_they_name_another_method": ["v_Zn–H_i(0) is never the lowest charge (a negative U), by at least 0.11 eV: +1 and -1 are equal at 0.87 eV from the valence band's edge.", "In HSE06 the carrier changes its orbital on the defect between the minima. The curves keep to one orbital, so barriers beyond that change are less sure.", "In r²SCAN an atom ended over 0.25 Å from its start, so the values are for another structure than HSE06's."]}, "run_times": ["HSE06 relaxation and search for lower electronic states in our DFT code, 3 runs (168 atoms): 20 to 28 s each on one H200.", "HSE06 in our DFT code: both charges' relaxations, the points of both curves, and the searches for lower electronic states (168 atoms): 265 s on one H200.", "HSE06 relaxation of the perfect supercell, and band edges in the primitive cell, in our DFT code (168 atoms): 20 s on one H200.", "HSE06 electron–phonon couplings with the band edges in our DFT code (168 atoms): 150 s on one H200.", "DD-r²SCAN in our DFT code: both charges' relaxations, the points of both curves, and the searches for lower electronic states (168 atoms): 312 s on one H200.", "DD-r²SCAN relaxation of the perfect supercell, and band edges in the primitive cell, in our DFT code (168 atoms): 27 s on one H200.", "HISS in our DFT code: both charges' relaxations, the points of both curves, and the searches for lower electronic states (168 atoms): 302 s on one H200.", "HISS relaxation of the perfect supercell, and band edges in the primitive cell, in our DFT code (168 atoms): 41 s on one H200.", "r²SCAN in our DFT code: both charges' relaxations, the points of both curves, and the searches for lower electronic states (168 atoms): 1,021 s on 32 vCPUs (Intel Xeon).", "r²SCAN relaxation of the perfect supercell, and band edges in the primitive cell, in our DFT code (168 atoms): 18 s on 32 vCPUs (AMD EPYC)."]}